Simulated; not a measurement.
{"formula": "MgZrAu6", "space_group": "C2/m", "property": "plasma frequency and Fermi velocity", "method": {"name": "r²SCAN", "program": "The DFT code and BoltzTraP2 26.3.1", "known_error": "In our tests on 28 metals, its plasma frequencies missed the measured ones by 13% in the median and were mostly too high, most of all in the magnets Fe and FeSn, at 1.7 and 2.6 times the measured."}, "notes": ["BoltzTraP2 interpolated the bands from 1130 irreducible k-points. The sums over the Fermi surface are at 300 K, without spin–orbit coupling. The plasma frequency is Drude's, unscreened. All electrons are taken to have one mean free path λ, which isn't calculated. Correlations that make electrons heavier are left out."], "structure": {"cell": {"a": 9.161, "b": 4.191, "c": 8.342, "beta": 117.13}, "sites": [["Mg", "2a", 0, 0, 0], ["Zr", "2c", 0, 0, 0.5], ["Au", "4i", 0.2499, 0, 0.3745], ["Au", "4i", 0.2504, 0, 0.8762], ["Au", "4i", 0.4988, 0, 0.2485]], "relaxed_in": "r²SCAN", "starting_structure": "a calculated one from the Alexandria database"}, "values": {"plasma_frequency_eV": 4.22, "rms_fermi_velocity_1e5_m_per_s": 6.19, "resistivity_times_mean_free_path_1e-16_ohm_m2": 18.2, "lowest_plasma_frequency_eV": 3.55, "highest_plasma_frequency_eV": 4.87, "resistivity_times_mean_free_path_along_best_axis_1e-16_ohm_m2": 14.2, "resistivity_times_mean_free_path_along_worst_axis_1e-16_ohm_m2": 23.7}, "ground_state": {"method": "r²SCAN", "program": "dft", "energy_above_hull_meV_per_atom": 32, "magnetic_order": "none"}, "notes_on_the_results": {"notes": ["The plasma frequency is 4.87 eV along b, 4.15 at 13° from a and 3.55 at 13° from the normal to the ab plane, with a root mean square of 4.22. On their own k-mesh, these sums have 0.32 states per eV and atom at the Fermi level.", "The resistivity times λ is 14.2 × 10⁻¹⁶ Ω m² along b, 19.2 at 18° from a and 23.7 at 18° from the normal to the ab plane, with a harmonic mean of 18.2."]}, "run_times": {"this_property": ["r²SCAN single point with band energies, 5 runs (8 atoms, 375 k-points): from 11 s (bands at 148 k-points) to 27 s (bands at 1,130 k-points) on 16 vCPUs (AMD EPYC), summing to 87 s.", "BoltzTraP2, band interpolation and Boltzmann transport, 3 runs (8 atoms, 5 bands): from 5 s (148 irreducible k-points) to 10 s (1,130 irreducible k-points) on 4 vCPUs (AMD EPYC), summing to 21 s.", "Together these used 25 vCPU-minutes."]}}